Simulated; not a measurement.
{"formula": "Cu2Ag3Zn7", "space_group": "P2/m", "property": "optical response and colour of a metal", "method": {"name": "r²SCAN", "program": "dft", "known_error": "In our tests on 21 metals, its reflectance near 633 nm missed the measured one by 4 percentage points in the median, but by 19 to 28 in copper, TiN and AuAl₂, and in an earlier test by 38 in VN."}, "notes": ["The spectrum is that of independent particles, without local fields or spin–orbit coupling. The free electrons' damping isn't calculated, but taken as 0.1 eV. The transitions between bands are smeared by 0.1 eV, and their lifetimes, which would smooth peaks and dips, are left out.", "A reflectance is a flat surface's at normal incidence, and the colour is that of its mirror reflection in daylight. They and ε are means over polarisations. The film is free-standing and has that mean ε, and the sunlight is AM1.5G. The sphere is far smaller than the wavelength, and a value for a range is a mean over photon energy.", "r²SCAN puts the filled d bands of Ag too high, so any transitions from them begin too low, in a true metal by some tenths of an eV.", "The lowest plasmon is taken as the first energy at which ε₁ rises through zero with an ε₂ under 2, or under 5 if that zero is sharp. The strongest peak of energy loss can lie far higher. Over 8 eV ε₁ often grazes zero, so the plasmon can be many eV wide, and another zero could have counted. Its energy hasn't been tested against measurement."], "structure": {"cell": {"a": 4.361, "b": 2.752, "c": 14.814, "beta": 92.27}, "sites": [["Cu", "2m", 0.2161, 0, 0.2922], ["Ag", "1a", 0, 0, 0], ["Ag", "2n", 0.2696, 0.5, 0.6247], ["Zn", "1e", 0.5, 0.5, 0], ["Zn", "2m", 0.2433, 0, 0.455], ["Zn", "2m", 0.2996, 0, 0.7956], ["Zn", "2n", 0.1897, 0.5, 0.1515]], "relaxed_in": "r²SCAN", "starting_structure": "a calculated one from the Alexandria database"}, "values": {"unscreened_plasma_energy_of_free_electrons_eV": 6.96, "least_unscreened_plasma_energy_over_polarisations_eV": 6.25, "polarisation_of_plasmon_and_onset": "in the direction in which the crystal conducts best", "lowest_plasmon_eV": 11.19, "interband_onset_eV": null, "reflectance_percent": {"450 nm": 71, "550 nm": 72, "633 nm": 75, "650 nm": 76}, "permittivity_at_633_nm": {"ε1": -19, "ε2": 21}, "interband_ε2": {"0.5 eV": 82, "0.75 eV": 48, "1 eV": 43, "1.25 eV": 31, "1.5 eV": 32, "2 eV": 19, "3 eV": 10, "5 eV": 3.3}, "plasmonic_quality_−ε1/ε2_at_633_nm": 0.92, "colour_CIELAB": {"L*": 88, "a*": 1, "b*": 1, "C*": 2}, "sunlight_absorbed_by_an_opaque_piece_percent": 24, "daylight_through_a_10_nm_film_percent": 20, "width_of_hyperbolic_range_eV": 0.0, "absorption_of_a_small_sphere_in_water_um2_per_um3": {"400 to 700 nm": 12, "700 to 1350 nm": 2.8}, "mean_interband_ε2_from_800_to_2500_nm": 44}, "ground_state": {"method": "r²SCAN", "program": "dft", "energy_above_hull_meV_per_atom": 96, "magnetic_order": "none"}, "notes_on_the_results": {"notes": ["The free electrons' plasma energy is 6.96 eV (7.7 at 4° from a, 6.8 along b and 6.2 nearly perpendicular to the ab plane). The plasmon is given for light polarised in the direction in which the crystal conducts best. With the transitions between bands, the lowest plasmon lies at 11.19 eV, where that polarisation's ε₁ rises through zero and ε₂, with the free electrons' part, is 1.4.", "For light polarised in the direction in which the crystal conducts best, the ε₂ of the transitions between bands is already over 1 at 0.3 eV, the lowest energy that is looked at, so no onset is given. A clear window, in which it stays under 1 just above the plasmon, is looked for only where the plasmon lies under 5 eV.", "At 633 nm, depending on the polarisation, the reflectance runs from 71 to 80%, a contrast of 8 points by the unrounded values.", "The absorption of a small sphere of it in water has no strong, clear peak between 0.5 and 5 eV, but rises to 163 μm² per μm³ by 5 eV. The sphere's plasmon needs ε₁ near −3.5 and a small ε₂."]}, "run_times": {"this_property": ["r²SCAN single point with independent-particle optics (12 atoms, 320 k-points, 80-point k-mesh for the optics, 147 bands, k·p interpolation between the k-points): 63 s on 16 vCPUs (Intel Xeon)."]}}